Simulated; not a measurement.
{"formula": "La3MnSe6", "space_group": "Cmc2_1", "property": "Bader charges", "method": {"name": "r²SCAN+rVV10, with Bader's analysis of the density", "program": "our DFT code", "known_error": "In our tests on over 100 crystals, our DFT code's and VASP's mean charges of an element differed by 0.01 e in the median, and by about 0.3 e at most, in perchlorates, where our DFT code's match a calculation with all the electrons."}, "notes": ["Sites are numbered by element in the order of the structure's list, and are given only where an element's atoms differ by 0.05 e or more.", "A Bader charge is not an oxidation state: in a salt it's usually smaller, and in an alloy it also counts how the atoms share the space.", "Our own script averages the atoms' charges, and gives any maximum of the density on a bond between two like atoms of a non-metal or metalloid to those atoms.", "Electrons between the atoms, as in an electride, count as an atom's unless the density has a maximum there.", "The remaining notes are on the crystal's structure and ground state.", "Without a U, r²SCAN+rVV10 can turn an insulating sulfide or selenide with moments into a metal, as r²SCAN did GaV₄S₈ in our tests, though most such metals had no gap in HSE06 either.", "r²SCAN+rVV10 can give a metal moments that are too large, or that the real one lacks, and can choose the wrong order."], "structure": {"cell": {"a": 11.627, "b": 14.097, "c": 7.106}, "sites": [["La", "4a", 0, 0.1037, 0], ["La", "8b", 0.1834, 0.4, 0.0846], ["Mn", "4a", 0, 0.3036, 0.6255], ["Se", "4a", 0, 0.2803, 0.2813], ["Se", "4a", 0, 0.4615, 0.7789], ["Se", "8b", 0.1606, 0.0276, 0.2935], ["Se", "8b", 0.1663, 0.24, 0.7916]], "relaxed_in": "r²SCAN+rVV10", "starting_structure": "a calculated one from the Alexandria database"}, "values": {"mean_charges_e": {"La": 1.86, "Mn": 1.12, "Se": -1.12}, "charges_of_unlike_sites_e": {"Se1": -1.11, "Se2": -1.11, "Se3": -1.17, "Se4": -1.07}, "mean_basin_volumes_Å3": {"La": 22.1, "Mn": 14.9, "Se": 35.0}}, "ground_state": {"method": "r²SCAN+rVV10", "program": "our DFT code", "energy_above_hull_meV_per_atom": 112, "magnetic_order": "ferromagnetic"}, "run_times": {"this_property": ["Our DFT code, r²SCAN+rVV10 single point with Bader charges (20 atoms, 256 k-points, spin-polarised): 4.5 min on 16 vCPUs (AMD EPYC)."]}}